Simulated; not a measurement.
{"formula": "KMoCl6", "space_group": "C2/c", "property": "relaxed structure and formation energy", "method": {"name": "r²SCAN+U+rVV10 (U = 2.7 eV on Mo)", "program": "dft", "known_error": "On oxides and halides with a U in our tests, it missed measured formation enthalpies by 0.03 eV per atom and volumes by 2% on average. Its competing phases and elements may have used any of our builds. Put on one zero, their energies agreed within 0.13 meV per atom in nine of ten, but about one magnetic run in fifty ended in another state."}, "notes": ["A learned potential took the relaxation's first steps, and DFT finished it. No distortion of lower symmetry was looked for, except any that an order of spins or orbitals brings, so the crystal may be unstable against one.", "The hull is built from a list of measured and predicted phases of these elements, in the same method. Most of those were relaxed by a learned potential and then loosely by DFT, which in a few left the potential's cell as it was.", "The energies of the metals with a U, and of O₂, F₂ and Cl₂, each have a shift that is fitted to measured formation enthalpies.", "A label such as Cl1 counts that element's sites, in the structure's order.", "The formation energy is relative to bcc K, Mo's fitted energy and Cl₂'s fitted energy.", "r²SCAN+U+rVV10 can choose the wrong magnetic order, or give one to a crystal that really has none."], "caution": "Some of these results are doubtful; see the notes after them.", "values": {"formation_energy_eV_per_atom": -1.266, "energy_above_hull_meV_per_atom": 14, "band_gap_eV": 1.01, "gap_is_direct": false, "least_direct_gap_eV": 1.03, "density_g_per_cm3": 2.68, "volume_Å3_per_atom": 26.96, "magnetic_order": "antiferromagnetic", "kind_of_order_is_decided_in_this_method": false, "net_moment_μB_per_formula_unit": 0.0, "dimensions_of_bonding": 3, "is_polar": false, "nearest_neighbours_Å": {"Mo–Cl": 2.31, "K–Cl": 3.18}, "neighbours": {"K": "10 Cl at 3.18 to 3.39 Å", "Mo": "6 Cl (2 at 2.31, 2 at 2.36 and 2 at 2.37 Å) [MoCl₆ octahedron]", "Cl1": "1 Mo at 2.31 Å and 1 K at 3.25 Å", "Cl2": "1 Mo at 2.36 Å and 2 K at 3.18 and 3.28 Å", "Cl3": "1 Mo at 2.37 Å and 2 K at 3.18 and 3.39 Å"}, "lowest_mixture_of_other_formulas": [{"formula": "K2MoCl6", "space_group": "I4/m", "share_of_atoms": 0.562, "formation_energy_eV_per_atom": -1.676, "structure_is_from": "our own calculations"}, {"formula": "MoCl5", "space_group": "P-1", "share_of_atoms": 0.375, "formation_energy_eV_per_atom": -0.9, "structure_is_from": "the Materials Project"}, {"formula": "Cl2", "share_of_atoms": 0.062}], "energy_above_that_mixture_meV_per_atom": 14}, "structure": {"cell": {"a": 9.585, "b": 8.276, "c": 10.936, "beta": 96.09}, "sites": [["K", "4e", 0, 0.5023, 0.25], ["Mo", "4c", 0.25, 0.25, 0], ["Cl", "8f", 0.028, 0.1736, 0.9182], ["Cl", "8f", 0.1793, 0.478, 0.5109], ["Cl", "8f", 0.1894, 0.1992, 0.2008]], "relaxed_in": "r²SCAN+U+rVV10 (U = 2.7 eV on Mo)", "before_relaxation": {"source": "a guess, made by putting other elements into another crystal's structure, and relaxing or resizing it with learned potentials", "space_group": "C2/c", "cell": {"a": 9.739, "b": 8.81, "c": 10.687, "beta": 92.85}, "sites": [["K", "4e", 0, 0.5228, 0.25], ["Mo", "4c", 0.25, 0.25, 0], ["Cl", "8f", 0.0262, 0.1856, 0.939], ["Cl", "8f", 0.189, 0.4923, 0.5026], ["Cl", "8f", 0.1986, 0.2271, 0.2115]]}}, "notes_on_the_results": {"notes": ["The lowest orders that were compared lie within 1 meV per magnetic atom of each other, so in this method the crystal would order only below about 10 K, if at all, unless other pairs of spins couple more strongly.", "Another structure of this formula, one from Alexandria in space group C2/m, lies 14 meV per atom above the crystal.", "The magnetic order is undecided, since the lowest states are too close to rank with confidence.", "The gap depends on the order: in r²SCAN+U+rVV10 and on the same k-points, another state, with a net moment of 1.0 μB per formula unit, has a gap that is 0.18 eV narrower.", "Occupations of the d shells' natural orbitals, out of 1 for each spin, with U = 2.7 eV on Mo: Mo, majority 0.98, 0.50, 0.46, 0.39, 0.37 and minority 0.45, 0.44, 0.29, 0.28, 0.20.", "The electrons with a U may settle in several states, and this is the lowest that a search found in this cell.", "The band gap is indirect, from a point near k = (0.12, 0.37, −0.13) to Γ. At their nearest, the two edges' k-points lie 0.30 Å⁻¹ apart. The least direct gap lies at the zone-boundary point k = (0, 0, 0.5). Here k is in the reciprocal axes of the conventional cell.", "The gap in r²SCAN+U+rVV10 may be too narrow, but a U on Mo or W can also open a gap in a crystal that is really a metal."]}, "run_times": {"relaxation_and_ground_state": ["The learned potential PET-MAD, first guess at the structure, which DFT may not use (16 atoms): 13 s on 4 vCPUs (AMD EPYC).", "r²SCAN+U+rVV10 single point, 17 runs (spin-polarised): from 5 s (16 atoms, 16 k-points, light settings) to 39 s (32 atoms, 24 k-points, light settings) on 16 vCPUs, summing to 6.4 min.", "r²SCAN+U+rVV10 single point (16 atoms, 48 k-points, light settings): 19 s on 4 vCPUs (Intel Xeon).", "r²SCAN+U+rVV10 search for the lowest filling of the orbitals, 2 runs (16 atoms, 9 k-points, spin-polarised, light settings): 52 s to 7.7 min each on 4 vCPUs (Intel Xeon).", "r²SCAN+U+rVV10 relaxation, 2 runs (16 atoms, 48 k-points, spin-polarised): 13 s (2 steps) and 17 s (8 steps) on 16 vCPUs.", "r²SCAN+U+rVV10 single point with band energies, 2 runs (16 atoms, 96 k-points, spin-polarised): 26 s (bands at 60 k-points) and 67 s (bands at 132 k-points) on 16 vCPUs (Intel Xeon).", "Together these used 2.9 vCPU-hours."]}}